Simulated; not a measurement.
{"property": "binding energies and charge levels of a defect pair", "host": "β-Ga₂O₃", "formula": "Ga2O3", "space_group": "C2/m", "defect": "S on a site of O next to Sn on a site of Ga", "symbol": "S_O–Sn_Ga", "method": "The defects' values and the gaps are calculated by DFT, and not measured. The main ones are the hybrid HSE06's, with PBE0's and r²SCAN's beside them where those were obtained. The program is the DFT code, a plane-wave PAW code, at 420 eV, with one mean-value k-point in each supercell. In every functional the cell is held at r²SCAN's lattice, and the host's sites and the distances between them are r²SCAN's. At each charge r²SCAN relaxed many starts in the small cell (sites, bonds made or broken, spins and random moves), and the best of those in the main cell. HSE06 then relaxed the best few at the charges that might be stable, with further starts where a carrier might settle on one atom. PBE0, whose gap is wider, relaxed HSE06's lowest states again. Charged cells have Kumagai and Oba's correction (Phys. Rev. B 89, 195205), by our own code, with the static permittivity. Band edges are the perfect crystal's in the same functional, a hybrid's from a coarse mesh plus r²SCAN's change to a fine one, and they aren't shifted to the measured gap. As a check of the size, r²SCAN's lowest structures were relaxed again in the large cell. There is no spin–orbit coupling, dispersion term or vibrational energy. Each run's spin is collinear and fixed. Open shells with no net spin were tried only on dangling bonds in a covalent crystal, or where some moments had turned over by themselves. Holes on separate anions were mostly tried only with parallel spins, so their net spin is undecided.", "known_error": "Against 60 measured levels of pairs, most of them in Si and none a deep one in an oxide, this method's HSE06 missed by 0.09 eV on average and by at most 0.42, so close levels or spins may be in the wrong order, and 14 of the 60 came out metastable or at or beyond a band's edge. Against 18 measured binding energies HSE06 missed by 0.21 eV on average and by at most 0.74, nearly always binding too strongly. Other functionals' values weren't checked against measurements. Levels in wide-gap oxides and nitrides are probably less sure, since they move with the share of exact exchange. The large cell moved about 95% of r²SCAN's levels and bindings by 0.09 eV or less, though it tends to move a layered host's further. Searching 61 defects again, with three times the random moves, found a lower state in HSE06 for 5 of them, by 0.2 to 0.5 eV, and at 7 of 183 stable charges.", "definitions": "The two parts are nearest neighbours of their kinds of site, and an interstitial lies beside its partner or on an atom beside it. A binding energy is the separate parts' energy less the pair's, so it's positive where they attract. At a fixed charge the parts share it in the cheapest way that their counted states allow, which may leave a hole (h⁺) or an electron (e⁻) to the crystal. At a given Fermi level each has its own stable charge, and electrons come and go at that level. A neutral defect is the lowest of its neutral state and its charged ones with their carriers given to the crystal, at the band's edge or self-trapped. Each charge has the lowest sites, shape and spin that were found for it, so a level may join states on unlike sites. Levels are thermodynamic. Stable charges, structures and unlabelled values are HSE06's. A level at or just beyond an edge is of a localised state, and may lie inside the real gap, above all where HSE06's is too narrow. Another functional's values are for the same charges, from its own valence band, and may lie outside its own gap. They're left out where no such state was obtained in it, or its lowest isn't counted. A state isn't counted if a carrier has over 30% of its weight spread on the far half of the atoms, so shallow, hydrogen-like levels are missing, and such a donor or acceptor shows as charged across the gap. Nor is one in which the host breaks down at an extreme charge, by joining its anions with more holes than the parts bring or by further atoms leaving their sites, though most that have a milder charge's shape do count, as do most pairs with v_O at +2. Such states weren't searched in full. A state's energy is its cell's less the perfect cell's, with its electrons exchanged at the valence band's top and no reservoir for its atoms. Its nearest atoms are in Å from its middle. An atom's moment is the spin in its share of the cell, which can be a neighbour's dangling bond's. A small v is a vacancy.", "notes_with_values_in_HSE06_unless_they_name_another_method": ["Some of these results are doubtful; see the notes after them."], "band_gap_eV": {"HSE06": 4.18, "PBE0": 4.9, "r2SCAN": 3.03}, "binding_energies": {"at_fixed_charge": [{"reaction": "S_O(+4) + Sn_Ga(+1) → S_O–Sn_Ga(+5)", "binding_eV": {"HSE06": -1.81, "PBE0": -1.81, "r2SCAN": -1.77, "r2SCAN_in_the_large_cell": -1.76}}, {"reaction": "S_O(+2) + Sn_Ga(+1) → S_O–Sn_Ga(+3)", "binding_eV": {"HSE06": -0.98, "PBE0": -0.99, "r2SCAN": -0.97, "r2SCAN_in_the_large_cell": -0.97}}, {"reaction": "S_O(0) + Sn_Ga(+1) → S_O–Sn_Ga(+1)", "binding_eV": {"HSE06": -0.18, "PBE0": -0.18, "r2SCAN": -0.19, "r2SCAN_in_the_large_cell": -0.17}}], "by_fermi_level_in_HSE06": [{"fermi_level": "the host's own trapped hole's", "reaction": "S_O(+4) + Sn_Ga(+1) → S_O–Sn_Ga(+5)", "doubt": "Undecided, since in HSE06 it would move by -0.8 eV with the rearranged states that aren't counted.", "binding_eV": {"HSE06": -1.81}}, {"fermi_level": "mid-gap", "reaction": "S_O(0) + Sn_Ga(+1) → S_O–Sn_Ga(+1)", "binding_eV": {"HSE06": -0.18}}, {"fermi_level": "the conduction band's bottom", "reaction": "S_O(0) + Sn_Ga(+1) → S_O–Sn_Ga(+1)", "binding_eV": {"HSE06": -0.18}}], "between_neutral_defects_in_HSE06": {"binding_eV": {"HSE06": -0.18}, "with_their_carriers_in_the_crystal": ["S_O–Sn_Ga(+1)", "Sn_Ga(+1)"]}, "further_apart_in_r2SCAN": {"charge": 1, "about": "Some pairings beyond nearest neighbours, on the nearest pair's kinds of site, each relaxed once at its spin, with no search. A negative energy means that it's bound more strongly.", "pairings": [{"sites_apart_Å": 3.53, "energy_above_the_nearest_pair_eV": {"r2SCAN": -0.28}}, {"sites_apart_Å": 3.65, "energy_above_the_nearest_pair_eV": {"r2SCAN": -0.28}}, {"sites_apart_Å": 4.4, "energy_above_the_nearest_pair_eV": {"r2SCAN": -0.08}}]}}, "stable_charges_in_HSE06": [5, 3, 1], "charge_transition_levels": [{"transition": "(+5/+3)", "above_valence_band_eV": {"HSE06": 0.77, "PBE0": 1.16, "r2SCAN": -0.15, "r2SCAN_in_the_large_cell": -0.14}, "below_conduction_band_in_HSE06_eV": 3.42}, {"transition": "(+3/+1)", "above_valence_band_eV": {"HSE06": 1.15, "PBE0": 1.53, "r2SCAN": 0.25, "r2SCAN_in_the_large_cell": 0.24}, "below_conduction_band_in_HSE06_eV": 3.03}], "levels_of_metastable_charges_between": [{"transition": "(+5/+4)", "above_valence_band_eV": {"HSE06": 1.55, "r2SCAN": 0.42}, "below_conduction_band_in_HSE06_eV": 2.64}, {"transition": "(+3/+2)", "above_valence_band_eV": {"HSE06": 1.73, "r2SCAN": 0.59}, "below_conduction_band_in_HSE06_eV": 2.45}, {"transition": "(+2/+1)", "above_valence_band_eV": {"HSE06": 0.56, "r2SCAN": -0.1}, "below_conduction_band_in_HSE06_eV": 3.62}], "parts_alone": {"S_O": {"stable_charges_in_HSE06": [4, 2, 0], "charge_transition_levels": [{"transition": "(+4/+2)", "above_valence_band_eV": {"HSE06": 1.18, "PBE0": 1.57, "r2SCAN": 0.25, "r2SCAN_in_the_large_cell": 0.26}, "below_conduction_band_in_HSE06_eV": 3.0}, {"transition": "(+2/0)", "above_valence_band_eV": {"HSE06": 1.55, "PBE0": 1.94, "r2SCAN": 0.64, "r2SCAN_in_the_large_cell": 0.64}, "below_conduction_band_in_HSE06_eV": 2.63}], "levels_of_metastable_charges_between": [{"transition": "(+4/+3)", "above_valence_band_eV": {"HSE06": 1.83, "r2SCAN": 0.7}, "below_conduction_band_in_HSE06_eV": 2.35}, {"transition": "(+3/+2)", "above_valence_band_eV": {"HSE06": 0.53, "r2SCAN": -0.2}, "below_conduction_band_in_HSE06_eV": 3.65}, {"transition": "(+2/+1)", "above_valence_band_eV": {"HSE06": 2.06, "PBE0": 2.45, "r2SCAN": 0.9, "r2SCAN_in_the_large_cell": 0.9}, "below_conduction_band_in_HSE06_eV": 2.13}, {"transition": "(+1/0)", "above_valence_band_eV": {"HSE06": 1.05, "PBE0": 1.43, "r2SCAN": 0.38, "r2SCAN_in_the_large_cell": 0.38}, "below_conduction_band_in_HSE06_eV": 3.14}]}, "Sn_Ga": {"stable_charges_in_HSE06": [1], "charge_transition_levels": []}}, "states": [{"method": "HSE06", "charge": 5, "stable_for_fermi_levels_eV": [0.0, 0.77], "net_spin_μB": 0, "structure": "One S lies between the sites, with 2 O at 1.57 to 1.58 Å, 1 Ga at 2.38 Å and 1 Sn at 2.88 Å. One Sn lies on a 6-fold site of Ga, with 5 O at 1.98 to 2.05 Å and 1 S at 2.88 Å. A 3-fold site of O is empty, 1.17 Å from the S and 2.16 Å from the Sn. Those two atoms are 2.88 Å apart. Of the host's other atoms, these have drawn apart: Ga–O from 1.94 to 2.73 Å, Ga–O from 1.94 to 2.54 Å and O–Ga from 1.94 to 2.83 Å.", "energy_eV": {"HSE06": -2585.022}, "of_which_Kumagai_Oba_correction_eV": 4.159, "nearest_atoms": ["S 0.80 0.49 -0.86", "Sn -0.61 -1.05 1.12", "O 1.73 1.73 -1.09", "O 1.82 -0.68 -1.16", "O -2.48 -0.93 0.49", "O -0.72 -2.54 2.44", "O -0.20 -2.47 -0.24", "O -0.76 0.62 2.29", "O 1.36 -0.95 1.71", "Ga -0.66 2.31 1.17", "Ga -0.78 0.55 -2.64", "O 0.82 0.55 -3.56"], "next_state_found": {"method": "HSE06", "higher_by_eV": {"HSE06": 0.33}, "net_spin_μB": 0, "structure": "One S lies between the sites, with 2 O at 1.60 to 1.62 Å and 1 Ga at 2.52 Å. One Sn lies between the sites, with 6 O at 1.94 to 2.26 Å. A 4-fold site of Ga is empty, 1.85 Å from the S and 1.27 Å from the Sn. A 3-fold site of O is empty, 1.35 Å from the S and 3.09 Å from the Sn. The two empty sites are 1.83 Å apart. Those two atoms are 2.93 Å apart. Of the host's other atoms, these have drawn apart: Ga–O from 1.94 to 2.66 Å and O–Ga from 1.94 to 2.81 Å."}}, {"method": "HSE06", "charge": 4, "stable_for_fermi_levels_eV": null, "net_spin_μB": 1, "structure": "One S lies 0.83 Å from a 3-fold site of O, with 1 O at 1.56 Å, 2 Ga at 2.41 to 2.54 Å and 1 Sn at 2.86 Å. One Sn lies on a 6-fold site of Ga, with 5 O at 1.98 to 2.06 Å and 1 S at 2.86 Å. Those two atoms are 2.86 Å apart. Of the host's other atoms, these have drawn apart: Ga–O from 1.94 to 2.96 Å. Its largest moments, in μB, are 0.56 on S and 0.17 on O.", "energy_eV": {"HSE06": -2583.477}, "of_which_Kumagai_Oba_correction_eV": 2.838}, {"method": "HSE06", "charge": 3, "stable_for_fermi_levels_eV": [0.77, 1.15], "net_spin_μB": 0, "structure": "One S lies 0.65 Å from a 3-fold site of O, with 1 O at 1.63 Å, 2 Ga at 2.29 to 2.36 Å and 1 Sn at 2.60 Å. One Sn lies on a 6-fold site of Ga, with 5 O at 2.01 to 2.09 Å and 1 S at 2.60 Å. Those two atoms are 2.60 Å apart. Of the host's other atoms, these have drawn apart: Ga–O from 1.94 to 3.06 Å.", "energy_eV": {"HSE06": -2583.488}, "of_which_Kumagai_Oba_correction_eV": 1.696, "nearest_atoms": ["S 0.39 -0.95 -0.80", "Sn -0.39 0.95 0.80", "O 1.85 -1.56 -1.18", "O -0.07 2.47 -0.48", "O -2.32 0.83 0.29", "O -0.58 2.44 2.16", "O 1.56 0.91 1.41", "O -0.59 -0.66 2.11", "Ga -0.74 -0.68 -2.77", "Ga -0.49 -2.38 0.87"], "next_state_found": {"method": "HSE06", "higher_by_eV": {"HSE06": 0.74}, "net_spin_μB": 0, "structure": "One S lies 0.59 Å from a 3-fold site of O, with 1 O at 1.67 Å, 2 Ga at 2.32 Å and 1 Sn at 2.42 Å. One Sn lies on a 6-fold site of Ga, with 5 O at 1.97 to 2.15 Å and 1 S at 2.42 Å. Those two atoms are 2.42 Å apart."}}, {"method": "HSE06", "charge": 2, "stable_for_fermi_levels_eV": null, "net_spin_μB": 1, "structure": "One S lies 0.56 Å from a 3-fold site of O, with 2 Ga at 2.24 to 2.34 Å, 3 O at 2.41 to 2.85 Å and 1 Sn at 2.48 Å. One Sn lies on a 6-fold site of Ga, with 5 O at 2.01 to 2.10 Å and 1 S at 2.48 Å. Those two atoms are 2.48 Å apart. Its largest moments, in μB, are 0.43 on S and 0.40 on O.", "energy_eV": {"HSE06": -2581.755}, "of_which_Kumagai_Oba_correction_eV": 0.878}, {"method": "HSE06", "charge": 1, "stable_for_fermi_levels_eV": [1.15, 4.18], "net_spin_μB": 0, "structure": "One S lies 0.48 Å from a 3-fold site of O, with 2 Ga at 2.21 to 2.30 Å, 1 Sn at 2.36 Å and 3 O at 2.76 to 2.85 Å. One Sn lies on a 6-fold site of Ga, with 5 O at 2.01 to 2.12 Å and 1 S at 2.36 Å. Those two atoms are 2.36 Å apart.", "energy_eV": {"HSE06": -2581.191}, "of_which_Kumagai_Oba_correction_eV": 0.302, "nearest_atoms": ["S 0.42 -0.84 -0.71", "Sn -0.42 0.84 0.71", "O -2.37 0.78 0.25", "O -0.06 2.40 -0.56", "O -0.56 2.34 2.08", "O 1.58 0.85 1.37", "O -0.54 -0.76 2.09", "Ga -0.61 -0.75 -2.66", "Ga -0.41 -2.44 0.72"]}], "search": {"charges_tried": [-1, 0, 1, 2, 3, 4, 5, 6, 7], "r2SCAN_relaxations_in_the_small_cell": 479, "r2SCAN_relaxations_in_the_main_cell": 65, "HSE06_relaxations": 29}, "host_crystal": {"lattice": "relaxed in r²SCAN", "primitive_cell_Å": ["0.0000 3.0389 0.0000", "-1.3883 0.0000 5.6397", "6.1273 -1.5195 0.0024"], "atoms_Å": ["Ga 0.7000 0.0000 1.6630", "Ga 4.0390 1.5195 3.9792", "Ga 3.9246 0.0000 1.0480", "Ga 0.8144 1.5195 4.5941", "O 1.1667 0.0000 3.4363", "O 3.5723 1.5195 2.2059", "O 2.0360 0.0000 0.3591", "O 2.7030 1.5195 5.2830", "O 5.0319 0.0000 4.2674", "O -0.2929 1.5195 1.3748"], "static_permittivity_in_r2SCAN_xx_yy_zz": [10.2, 10.4, 12.2], "supercells": {"small": {"atoms": 80, "nearest_image_Å": 9.5}, "main": {"atoms": 170, "nearest_image_Å": 12.6, "matrix": [[-2, -2, -1], [-4, 1, 0], [1, -1, -2]], "k_point": [0.23, -0.188, -0.083]}, "large": {"atoms": 340, "nearest_image_Å": 16.3}}}, "notes_on_the_results": {"notes_with_values_in_HSE06_unless_they_name_another_method": ["S_O–Sn_Ga(+5) has a charge correction of 4.2 eV, so its energy is less sure.", "S_O–Sn_Ga(+5) fits a point charge poorly, so its correction may be off by 0.3 eV, by a rough estimate.", "S_O–Sn_Ga(+7) has a state in which atoms of the host have joined or left their sites, which isn't counted, whether the host or a guest holds the further holes. It would lie under the less positive charges for a Fermi level below 0.88 eV.", "S_O(+4) has a charge correction of 2.5 eV, so its energy is less sure.", "S_O(+4) has a state in which atoms of the host have joined or left their sites, which isn't counted, whether the host or a guest holds the further holes. It would lie under the less positive charges for a Fermi level below 1.31 eV. The state that is given lies 0.26 eV above it.", "S_O(+5) has a state in which atoms of the host have joined or left their sites, which isn't counted, whether the host or a guest holds the further holes. It would lie under the less positive charges for a Fermi level below 1.03 eV.", "S_O(+6) has a state in which atoms of the host have joined or left their sites, which isn't counted, whether the host or a guest holds the further holes. It would lie under the less positive charges for a Fermi level below 1.29 eV.", "In HSE06 the host traps a hole by itself, 0.24 eV from the band's edge, so a further one that a defect holds no more than 0.05 eV deeper isn't counted."]}, "run_times": ["search of many r²SCAN relaxations, four at a time, in the small cell, 12 runs (80 atoms): 839 to 1,564 s each on 16 vCPUs (AMD EPYC).", "r²SCAN relaxation, in the main cell, 70 runs: 52 to 399 s each on 8 vCPUs (AMD EPYC).", "HSE06 band edges, in the primitive cell (10 atoms): 16 s on 32 vCPUs (AMD EPYC).", "r²SCAN band edges, in the primitive cell, 2 runs (10 atoms): 4 to 44 s each on 32 vCPUs (AMD EPYC).", "HSE06 relaxation, in the main cell, 30 runs: 7 to 24 s each on one H100.", "r²SCAN relaxation, in the large cell: 58 s on 32 vCPUs (AMD EPYC).", "r²SCAN relaxation, in the large cell, 3 runs: 7 s each on one H100.", "PBE0 relaxation, in the main cell, 4 runs: 6 to 7 s each on one H100.", "PBE0 band edges, in the primitive cell (10 atoms): 13 s on 32 vCPUs (AMD EPYC)."]}